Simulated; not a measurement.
{"formula": "CaCd2In", "space_group": "Cmcm", "property": "plasma frequency and Fermi velocity", "method": {"name": "r²SCAN", "program": "The DFT code and BoltzTraP2 26.3.1", "known_error": "In our tests on 28 metals, its plasma frequencies missed the measured ones by 13% in the median and were mostly too high, most of all in the magnets Fe and FeSn, at 1.7 and 2.6 times the measured."}, "notes": ["BoltzTraP2 interpolated the bands from 3210 irreducible k-points. The sums over the Fermi surface are at 300 K, without spin–orbit coupling. The plasma frequency is Drude's, unscreened. All electrons are taken to have one mean free path λ, which isn't calculated. Correlations that make electrons heavier are left out."], "values": {"plasma_frequency_eV": 4.29, "rms_fermi_velocity_1e5_m_per_s": 7.38, "resistivity_times_mean_free_path_1e-16_ohm_m2": 20.9, "lowest_plasma_frequency_eV": 3.55, "highest_plasma_frequency_eV": 5.1, "resistivity_times_mean_free_path_along_best_axis_1e-16_ohm_m2": 15.5, "resistivity_times_mean_free_path_along_worst_axis_1e-16_ohm_m2": 28.5}, "structure": {"cell": {"a": 4.745, "b": 11.26, "c": 7.534}, "sites": [["Ca", "4c", 0, 0.081, 0.25], ["Cd", "8f", 0, 0.3778, 0.0545], ["In", "4c", 0, 0.7887, 0.25]], "relaxed_in": "r²SCAN", "starting_structure": "a calculated one from the Alexandria database"}, "ground_state": {"method": "r²SCAN", "program": "dft", "energy_above_hull_meV_per_atom": 10, "magnetic_order": "none"}, "notes_on_the_results": {"notes": ["The plasma frequency is 5.10 eV along a, 4.07 along c and 3.55 along b, with a root mean square of 4.29. On their own k-mesh, these sums have 0.33 states per eV and atom at the Fermi level.", "The resistivity times λ is 15.5 × 10⁻¹⁶ Ω m² along a, 22.9 along c and 28.5 along b, with a harmonic mean of 20.9."]}, "run_times": {"this_property": ["r²SCAN single point with band energies (8 atoms, 240 k-points, bands at 78 k-points): 28 s on 4 vCPUs (Intel Xeon).", "r²SCAN single point with band energies, 8 runs (8 atoms, 240 k-points): from 14 s (bands at 1,205 k-points) to 73 s (bands at 3,210 k-points) on 16 vCPUs, summing to 3.6 min.", "BoltzTraP2, band interpolation and Boltzmann transport, 4 runs (8 atoms, 4 bands): from 9 s (78 irreducible k-points) to 15 s (1,205 irreducible k-points) on 4 vCPUs (AMD EPYC), summing to 47 s.", "BoltzTraP2, band interpolation and Boltzmann transport (8 atoms, 4 bands, 3,210 irreducible k-points): 46 s on 32 vCPUs (AMD EPYC).", "Together these used 87 vCPU-minutes."]}}